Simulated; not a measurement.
{"formula": "Ba6NiPt2", "space_group": "C2/m", "property": "plasma frequency and Fermi velocity", "method": {"name": "r²SCAN+rVV10", "program": "The DFT code and BoltzTraP2 26.3.1", "known_error": "In our tests on 28 metals, its plasma frequencies missed the measured ones by 13% in the median and were mostly too high, most of all in the magnets Fe and FeSn, at 1.7 and 2.6 times the measured."}, "notes": ["BoltzTraP2 interpolated the bands from 384 irreducible k-points. The sums over the Fermi surface are at 300 K, without spin–orbit coupling. The plasma frequency is Drude's, unscreened. All electrons are taken to have one mean free path λ, which isn't calculated. Correlations that make electrons heavier are left out."], "structure": {"cell": {"a": 19.653, "b": 4.526, "c": 9.032, "beta": 103.02}, "sites": [["Ba", "4i", 0.1604, 0, 0.0937], ["Ba", "4i", 0.1712, 0, 0.5697], ["Ba", "4i", 0.4954, 0, 0.7665], ["Ni", "2a", 0, 0, 0], ["Pt", "4i", 0.3338, 0, 0.6686]], "relaxed_in": "r²SCAN+rVV10", "starting_structure": "a calculated one from the Alexandria database"}, "values": {"plasma_frequency_eV": 2.42, "rms_fermi_velocity_1e5_m_per_s": 4.64, "resistivity_times_mean_free_path_1e-16_ohm_m2": 40.6, "lowest_plasma_frequency_eV": 2.32, "highest_plasma_frequency_eV": 2.5, "resistivity_times_mean_free_path_along_best_axis_1e-16_ohm_m2": 39.0, "resistivity_times_mean_free_path_along_worst_axis_1e-16_ohm_m2": 43.3}, "ground_state": {"method": "r²SCAN+rVV10", "program": "dft", "energy_above_hull_meV_per_atom": 69, "magnetic_order": "none"}, "notes_on_the_results": {"notes": ["The plasma frequency is 2.50 eV along b, 2.45 at 6° from the normal to the ab plane and 2.32 at 6° from a, with a root mean square of 2.42. On their own k-mesh, these sums have 0.45 states per eV and atom at the Fermi level.", "The resistivity times λ is 39.0 × 10⁻¹⁶ Ω m² at 4° from c, 39.6 along b and 43.3 at 4° from the normal to the bc plane, with a harmonic mean of 40.6."]}, "run_times": {"this_property": ["r²SCAN+rVV10 single point with band energies, 5 runs (9 atoms, 135 k-points): from 15 s (bands at 58 k-points) to 32 s (bands at 384 k-points) on 16 vCPUs (AMD EPYC), summing to 2.0 min.", "BoltzTraP2, band interpolation and Boltzmann transport, 3 runs (9 atoms, 6 bands): from 2 s (58 irreducible k-points) to 3 s (384 irreducible k-points) on 4 vCPUs (Intel Xeon), summing to 7 s.", "Together these used 32 vCPU-minutes."]}}